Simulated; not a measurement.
{"material": "Hf₃Ge₂ on CdSe(0001)", "family": "metallic compounds on III–V and II–VI semiconductors", "design": {"semiconductor": "CdSe", "face": "(0001)", "contact": "Hf3Ge2"}, "name": "Hf₃Ge₂ on CdSe(0001)", "semiconductor": "CdSe", "semiconductor_face": "(0001)", "contact": "Hf3Ge2", "contact_structure": "U₃Si₂ type", "contact_space_group": "P4/mbm", "spin": "none, so any magnetic order is left out", "terminating_element": null, "segregated_element": null, "method": "Periodic cells of alternating semiconductor and contact, each with two interfaces and its own orientation of the contact, which takes the strain. The learned potential PET-MAD chose each cell's endings and arrangement. Our DFT code then relaxed all but the semiconductor's middle in r²SCAN (PAW, 480 eV). A barrier joins r²SCAN's Fermi level to the bulk's HSE06 band edges through the electrostatic potential in that middle, with spin–orbit coupling in the valence edge. It is the named face's, and the interface energy is the mean of that face's and the opposite one's. The interface energy is against the bulk semiconductor and the strained contact, whose strain energy is the learned potential's, at the chemical potentials given, which are in the middle of any range that is left free, and against the pure element for any added atoms. That with no reservoir has each cell at the potentials that favour it least, of those that the two crystals allow. A relaxation has settled once its forces are under 0.12 eV/Å and the next step promises under 0.03 eV, or once they are under 0.35 eV/Å and two steps have gained under 0.03 eV.", "check_against_measurements": {"summary": "This method failed its comparison with measurements on such contacts. Against 47 published barriers of cleanly laid contacts on III–V crystals, nearly all pure metals and two on an antimony-covered face, it was 0.30 eV off (root mean square), and 0.19 eV too low on average. The difference between two contacts on one crystal was 0.22 eV off, which is worse than the 0.17 eV of predicting none, though the difference between two semiconductors under one metal did beat that. These compounds, the ordered alloys and interface energies are unchecked. So these values are this method's, and aren't known to be a real contact's.", "properties": {}}, "notes": ["with one cell, the barrier is that of the arrangement found, and another search could give a different one", "on this polar face the barrier is rough, as the potential's slope in the semiconductor's middle is followed in a straight line to the face", "every interface is clean and at 0 K; the search lets the outer 3 to 4 Å of each crystal mix, which for a reactive metal can take up most or all of the contact, as that may be only 11 Å thick", "the search is short and can miss the lowest arrangement, and the barriers have no image lowering or band bending", "the k-mesh is shifted to leave out the zone's centre, so states at a band's very edge aren't sampled; a negative barrier means that the Fermi level lies in the band, and its size is rough", "VASP supplied the band edges' small steps from the k-mesh to the true extrema, and the spin–orbit shift", "the search could add or remove outer atoms, so the element that meets the contact needn't be the one that usually ends this face", "the comparison with measurements above has no II–VI crystal; in a separate one, electron barriers on ZnS, ZnTe and CdTe were nearly 0.4 eV too low"], "caution": "Some of these results are doubtful; see the notes after them.", "electron_barrier_eV": -0.35, "hole_barrier_eV": 1.76, "hse06_band_gap_eV": 1.41, "interface_energy_J_per_m2": 0.01, "interface_energy_with_no_reservoir_J_per_m2": 0.87, "values_are": "means over the cells", "cells_without_a_result": 0, "barrier_standard_error_eV": 0.14, "barrier_standard_error_is": "from the 0.14 eV by which such a contact's cells usually scatter", "chemical_potentials_against_the_elements_eV": {"Cd": -0.76, "Se": -0.76, "Hf": -0.63, "Ge": -0.95}, "cells": [{"contact_face": "(210)", "contact_strains_percent": [1.7, -4.4], "area_angstrom2": 114.5, "formula": "Cd49Ge33Hf58Se58", "electron_barrier_eV": -0.35, "hole_barrier_eV": 1.76, "interface_energy_J_per_m2": 0.01, "rough_electron_barrier_at_the_opposite_face_eV": -0.08, "depth_of_the_deepest_atom_whose_bonding_differs_from_the_bulks_angstrom": 3.7, "k_mesh": [4, 2, 1], "largest_force_eV_per_angstrom": 0.067, "relaxation_settled": true, "thickest_mixed_layer_angstrom": 0.0, "contact_atoms": 91, "contact_atoms_over_3.6_angstrom_from_the_semiconductors": 63, "structure_from_the_learned_potential": {"lattice_angstrom": [[0.0, 7.528, 0.0], [-15.211, -3.764, 0.0], [2.17, 0.067, 41.581]], "species": ["Hf", "Hf", "Ge", "Ge", "Ge", "Ge", "Hf", "Hf", "Ge", "Ge", "Ge", "Ge", "Hf", "Hf", "Hf", "Hf", "Hf", "Hf", "Hf", "Hf", "Hf", "Hf", "Se", "Se", "Se", "Se", "Se", "Se", "Se", "Se", "Se", "Cd", "Cd", "Cd", "Cd", "Cd", "Cd", "Cd", "Se", "Se", "Se", "Se", "Se", "Se", "Se", "Cd", "Cd", "Cd", "Cd", "Cd", "Cd", "Cd", "Se", "Se", "Se", "Se", "Se", "Se", "Se", "Cd", "Cd", "Cd", "Cd", "Cd", "Cd", "Cd", "Se", "Se", "Se", "Se", "Se", "Se", "Se", "Cd", "Cd", "Cd", "Cd", "Cd", "Cd", "Cd", "Se", "Se", "Se", "Se", "Se", "Se", "Se", "Cd", "Cd", "Cd", "Cd", "Cd", "Cd", "Cd", "Se", "Se", "Se", "Se", "Se", "Se", "Se", "Cd", "Cd", "Cd", "Cd", "Cd", "Cd", "Cd", "Se", "Se", "Se", "Se", "Se", "Se", "Se", "Cd", "Cd", "Cd", "Cd", "Cd", "Cd", "Cd", "Se", "Se", "Se", "Se", "Se", "Se", "Ge", "Se", "Hf", "Hf", "Hf", "Hf", "Hf", "Hf", "Hf", "Hf", "Hf", "Hf", "Ge", "Ge", "Ge", "Ge", "Hf", "Hf", "Ge", "Ge", "Ge", "Ge", "Hf", "Hf", "Hf", "Hf", "Hf", "Hf", "Hf", "Hf", "Hf", "Hf", "Ge", "Ge", "Ge", "Ge", "Hf", "Hf", "Ge", "Ge", "Ge", "Ge", "Hf", "Hf", "Hf", "Hf", "Hf", "Hf", "Hf", "Hf", "Hf", "Hf", "Ge", "Ge", "Ge", "Ge", "Hf", "Hf", "Ge", "Ge", "Ge", "Ge", "Hf", "Hf", "Hf", "Hf", "Hf", "Hf", "Hf", "Hf"], "cartesian_positions_angstrom": [[-7.486, 1.813, -17.968], [-7.489, 5.568, -17.942], [-9.461, -0.062, -17.316], [-9.453, 3.688, -17.301], [-5.674, -0.075, -17.238], [-5.676, 3.691, -17.222], [-12.151, 3.723, -17.029], [-12.153, -0.121, -17.005], [-14.756, 3.671, -16.623], [-14.766, -0.073, -16.61], [-3.253, -0.08, -16.442], [-3.242, 3.681, -16.436], [-1.431, 5.576, -15.631], [-1.435, 1.778, -15.632], [-10.292, 1.81, -15.59], [-10.14, -1.935, -15.546], [-7.632, 0.044, -15.288], [-7.638, 3.605, -15.234], [-4.917, 5.565, -15.193], [-4.939, 1.807, -15.194], [-13.603, -1.978, -14.882], [-13.605, 1.819, -14.832], [-11.709, 3.707, -14.278], [-11.732, -0.121, -14.227], [-0.132, 7.483, -13.811], [-0.116, 3.648, -13.792], [-5.778, 3.729, -13.426], [-8.734, 1.779, -13.515], [-2.9, 5.582, -13.38], [-2.942, 1.805, -13.376], [-5.869, -0.169, -13.414], [-8.669, -1.49, -12.972], [-7.898, 3.724, -11.53], [-13.312, 1.401, -11.824], [-2.069, 3.69, -11.772], [-3.607, -0.069, -11.697], [-10.74, -2.782, -11.47], [-13.625, -2.632, -11.607], [-6.584, 3.679, -9.267], [-8.72, -0.06, -9.638], [-15.172, -3.707, -9.496], [-13.03, 0.043, -9.428], [-4.348, -0.068, -9.26], [-2.129, 3.771, -9.227], [-10.868, 3.732, -9.042], [-15.116, -1.282, -8.388], [-10.783, -1.152, -8.392], [-13.133, 2.508, -8.375], [-6.749, -1.3, -8.422], [-8.708, 2.26, -8.376], [-2.079, 6.341, -8.394], [-4.35, 2.472, -8.418], [-15.211, -1.255, -5.757], [-10.865, -1.255, -5.757], [-13.038, 2.509, -5.757], [-6.519, -1.255, -5.757], [-8.692, 2.509, -5.757], [-2.173, 6.273, -5.757], [-4.346, 2.509, -5.757], [-13.038, 0.0, -4.877], [-8.692, 0.0, -4.877], [-10.865, 3.764, -4.877], [-4.346, 0.0, -4.877], [-6.519, 3.764, -4.877], [0.0, 0.0, -4.877], [-2.173, 3.764, -4.877], [-13.038, 0.0, -2.212], [-8.692, 0.0, -2.212], [-10.865, 3.764, -2.212], [-4.346, 0.0, -2.212], [-6.519, 3.764, -2.212], [0.0, 0.0, -2.212], [-2.173, 3.764, -2.212], [-15.211, -1.255, -1.332], [-10.865, -1.255, -1.332], [-13.038, 2.509, -1.332], [-6.519, -1.255, -1.332], [-8.692, 2.509, -1.332], [-2.173, 6.273, -1.332], [-4.346, 2.509, -1.332], [-15.211, -1.255, 1.332], [-10.865, -1.255, 1.332], [-13.038, 2.509, 1.332], [-6.519, -1.255, 1.332], [-8.692, 2.509, 1.332], [-2.173, 6.273, 1.332], [-4.346, 2.509, 1.332], [-13.038, 0.0, 2.212], [-8.692, 0.0, 2.212], [-10.865, 3.764, 2.212], [-4.346, 0.0, 2.212], [-6.519, 3.764, 2.212], [0.0, 0.0, 2.212], [-2.173, 3.764, 2.212], [-13.038, 0.0, 4.877], [-8.692, 0.0, 4.877], [-10.865, 3.764, 4.877], [-4.346, 0.0, 4.877], [-6.519, 3.764, 4.877], [0.0, 0.0, 4.877], [-2.173, 3.764, 4.877], [-15.211, -1.255, 5.757], [-10.865, -1.255, 5.757], [-13.038, 2.509, 5.757], [-6.519, -1.255, 5.757], [-8.692, 2.509, 5.757], [-2.173, 6.273, 5.757], [-4.346, 2.509, 5.757], [-15.347, -1.271, 8.449], [-10.895, -1.301, 8.371], [-12.966, 2.484, 8.374], [-6.42, -1.194, 8.535], [-8.717, 2.565, 8.439], [-2.18, 6.278, 8.515], [-4.398, 2.386, 8.48], [-6.506, 3.783, 9.12], [-8.715, 0.004, 9.023], [-13.093, -0.044, 9.079], [-15.145, -3.801, 9.17], [-10.911, 3.744, 9.476], [-2.311, 3.776, 9.357], [-4.264, -0.008, 9.771], [-13.715, 3.773, 11.653], [-10.463, 1.824, 11.613], [-13.672, -0.012, 11.696], [-10.436, -1.916, 11.665], [-3.219, 3.771, 12.016], [-7.109, 3.751, 12.137], [-3.253, -0.011, 12.278], [-7.112, -0.005, 12.228], [-5.232, 5.621, 12.997], [-5.229, 1.888, 12.991], [-11.447, -0.026, 13.301], [-11.441, 3.726, 13.296], [-14.035, 1.893, 13.493], [-14.033, -1.91, 13.504], [-8.685, 1.865, 13.518], [-8.666, -1.9, 13.544], [-2.25, 1.915, 14.029], [-2.253, 5.594, 14.032], [-0.489, -0.011, 14.693], [-0.445, 3.755, 14.702], [-4.15, -0.008, 14.71], [-4.173, 3.752, 14.8], [-6.787, 3.742, 15.04], [-6.786, -0.007, 15.07], [-9.511, -0.012, 15.253], [-9.508, 3.743, 15.251], [-13.251, -0.011, 15.449], [-13.265, 3.749, 15.451], [-11.44, 1.87, 16.04], [-11.44, -1.9, 16.04], [-4.78, 1.856, 16.647], [-4.779, 5.65, 16.646], [-2.298, -0.012, 16.695], [-2.284, 3.752, 16.704], [-14.981, 1.875, 16.737], [-14.981, -1.898, 16.736], [-8.335, 1.87, 17.12], [-8.334, -1.897, 17.118], [-6.525, 3.753, 17.823], [-6.53, -0.011, 17.833], [-10.283, 3.751, 17.845], [-10.281, -0.014, 17.844], [-12.943, 3.749, 18.227], [-12.94, -0.014, 18.227], [-0.392, -0.01, 18.638], [-0.386, 3.754, 18.637], [-4.15, -0.01, 18.726], [-4.152, 3.754, 18.722], [-2.346, 5.634, 19.385], [-2.346, 1.873, 19.385], [-10.908, 1.869, 19.764], [-10.909, -1.894, 19.763], [-8.398, -0.012, 19.822], [-8.394, 3.751, 19.816], [-5.886, 5.635, 19.9], [-5.885, 1.873, 19.903], [-14.445, 1.87, 20.404], [-14.445, -1.894, 20.405], [-12.641, 3.752, 21.008], [-12.64, -0.011, 21.009], [-1.175, -0.012, 21.164], [-1.175, 3.753, 21.163], [-3.827, -0.016, 21.526], [-3.828, 3.757, 21.528], [-6.491, -0.008, 21.796], [-6.492, 3.758, 21.799], [-10.26, -0.014, 21.821], [-10.26, 3.758, 21.812], [-8.447, -1.891, 22.475], [-8.461, 1.876, 22.484], [-1.769, 5.632, 23.102], [-1.772, 1.872, 23.1], [-14.487, -0.012, 23.096], [-14.486, -3.779, 23.1], [-11.987, -1.894, 23.052], [-11.978, 1.866, 23.042]]}, "structure_relaxed_in_r2scan": {"lattice_angstrom": [[0.0, 7.528, 0.0], [-15.211, -3.764, 0.0], [2.156, 0.053, 41.635]], "species": ["Hf", "Hf", "Ge", "Ge", "Ge", "Ge", "Hf", "Hf", "Ge", "Ge", "Ge", "Ge", "Hf", "Hf", "Hf", "Hf", "Hf", "Hf", "Hf", "Hf", "Hf", "Hf", "Se", "Se", "Se", "Se", "Se", "Se", "Se", "Se", "Se", "Cd", "Cd", "Cd", "Cd", "Cd", "Cd", "Cd", "Se", "Se", "Se", "Se", "Se", "Se", "Se", "Cd", "Cd", "Cd", "Cd", "Cd", "Cd", "Cd", "Se", "Se", "Se", "Se", "Se", "Se", "Se", "Cd", "Cd", "Cd", "Cd", "Cd", "Cd", "Cd", "Se", "Se", "Se", "Se", "Se", "Se", "Se", "Cd", "Cd", "Cd", "Cd", "Cd", "Cd", "Cd", "Se", "Se", "Se", "Se", "Se", "Se", "Se", "Cd", "Cd", "Cd", "Cd", "Cd", "Cd", "Cd", "Se", "Se", "Se", "Se", "Se", "Se", "Se", "Cd", "Cd", "Cd", "Cd", "Cd", "Cd", "Cd", "Se", "Se", "Se", "Se", "Se", "Se", "Se", "Cd", "Cd", "Cd", "Cd", "Cd", "Cd", "Cd", "Se", "Se", "Se", "Se", "Se", "Se", "Ge", "Se", "Hf", "Hf", "Hf", "Hf", "Hf", "Hf", "Hf", "Hf", "Hf", "Hf", "Ge", "Ge", "Ge", "Ge", "Hf", "Hf", "Ge", "Ge", "Ge", "Ge", "Hf", "Hf", "Hf", "Hf", "Hf", "Hf", "Hf", "Hf", "Hf", "Hf", "Ge", "Ge", "Ge", "Ge", "Hf", "Hf", "Ge", "Ge", "Ge", "Ge", "Hf", "Hf", "Hf", "Hf", "Hf", "Hf", "Hf", "Hf", "Hf", "Hf", "Ge", "Ge", "Ge", "Ge", "Hf", "Hf", "Ge", "Ge", "Ge", "Ge", "Hf", "Hf", "Hf", "Hf", "Hf", "Hf", "Hf", "Hf"], "cartesian_positions_angstrom": [[-7.462, 1.818, -17.979], [-7.476, 5.586, -17.956], [-9.457, -0.043, -17.358], [-9.444, 3.695, -17.362], [-5.654, -0.067, -17.28], [-5.659, 3.704, -17.275], [-12.146, 3.756, -17.085], [-12.143, -0.126, -17.043], [-14.78, 3.687, -16.628], [-14.778, -0.064, -16.622], [-3.247, -0.067, -16.501], [-3.242, 3.7, -16.499], [-1.456, 5.586, -15.604], [-1.473, 1.797, -15.613], [-10.267, 1.842, -15.609], [-10.135, -1.94, -15.601], [-7.65, 0.058, -15.323], [-7.641, 3.596, -15.305], [-4.928, 5.574, -15.213], [-4.937, 1.83, -15.202], [-13.633, -1.961, -14.882], [-13.613, 1.838, -14.828], [-11.723, 3.738, -14.315], [-11.726, -0.118, -14.252], [-0.129, 7.508, -13.792], [-0.137, 3.679, -13.793], [-5.804, 3.755, -13.454], [-8.766, 1.781, -13.509], [-2.919, 5.596, -13.366], [-2.957, 1.82, -13.356], [-5.853, -0.123, -13.467], [-8.692, -1.492, -13.046], [-7.952, 3.697, -11.61], [-13.258, 1.479, -11.816], [-2.11, 3.705, -11.768], [-3.655, -0.061, -11.707], [-10.712, -2.822, -11.444], [-13.562, -2.715, -11.624], [-6.585, 3.686, -9.302], [-8.715, -0.053, -9.596], [-15.202, -3.718, -9.483], [-13.03, 0.028, -9.412], [-4.361, -0.07, -9.237], [-2.138, 3.761, -9.201], [-10.878, 3.721, -8.95], [-15.105, -1.294, -8.409], [-10.797, -1.157, -8.416], [-13.158, 2.494, -8.396], [-6.731, -1.31, -8.448], [-8.696, 2.284, -8.395], [-2.088, 6.334, -8.405], [-4.372, 2.478, -8.44], [-15.211, -1.255, -5.757], [-10.865, -1.255, -5.757], [-13.038, 2.509, -5.757], [-6.519, -1.255, -5.757], [-8.692, 2.509, -5.757], [-2.173, 6.273, -5.757], [-4.346, 2.509, -5.757], [-13.038, 0.0, -4.877], [-8.692, 0.0, -4.877], [-10.865, 3.764, -4.877], [-4.346, 0.0, -4.877], [-6.519, 3.764, -4.877], [0.0, 0.0, -4.877], [-2.173, 3.764, -4.877], [-13.038, 0.0, -2.212], [-8.692, 0.0, -2.212], [-10.865, 3.764, -2.212], [-4.346, 0.0, -2.212], [-6.519, 3.764, -2.212], [0.0, 0.0, -2.212], [-2.173, 3.764, -2.212], [-15.211, -1.255, -1.332], [-10.865, -1.255, -1.332], [-13.038, 2.509, -1.332], [-6.519, -1.255, -1.332], [-8.692, 2.509, -1.332], [-2.173, 6.273, -1.332], [-4.346, 2.509, -1.332], [-15.211, -1.255, 1.332], [-10.865, -1.255, 1.332], [-13.038, 2.509, 1.332], [-6.519, -1.255, 1.332], [-8.692, 2.509, 1.332], [-2.173, 6.273, 1.332], [-4.346, 2.509, 1.332], [-13.038, 0.0, 2.212], [-8.692, 0.0, 2.212], [-10.865, 3.764, 2.212], [-4.346, 0.0, 2.212], [-6.519, 3.764, 2.212], [0.0, 0.0, 2.212], [-2.173, 3.764, 2.212], [-13.038, 0.0, 4.877], [-8.692, 0.0, 4.877], [-10.865, 3.764, 4.877], [-4.346, 0.0, 4.877], [-6.519, 3.764, 4.877], [0.0, 0.0, 4.877], [-2.173, 3.764, 4.877], [-15.211, -1.255, 5.757], [-10.865, -1.255, 5.757], [-13.038, 2.509, 5.757], [-6.519, -1.255, 5.757], [-8.692, 2.509, 5.757], [-2.173, 6.273, 5.757], [-4.346, 2.509, 5.757], [-15.356, -1.277, 8.431], [-10.897, -1.321, 8.348], [-12.958, 2.482, 8.352], [-6.46, -1.178, 8.528], [-8.728, 2.56, 8.42], [-2.174, 6.269, 8.474], [-4.416, 2.407, 8.459], [-6.533, 3.796, 9.146], [-8.762, 0.012, 9.132], [-13.081, -0.048, 9.078], [-15.144, -3.813, 9.184], [-10.913, 3.733, 9.557], [-2.315, 3.774, 9.384], [-4.257, -0.0, 9.758], [-13.687, 3.777, 11.604], [-10.423, 1.782, 11.562], [-13.662, -0.011, 11.677], [-10.4, -1.898, 11.627], [-3.218, 3.77, 11.995], [-7.106, 3.752, 12.118], [-3.218, -0.006, 12.221], [-7.094, -0.008, 12.245], [-5.215, 5.612, 12.983], [-5.219, 1.896, 12.986], [-11.431, -0.024, 13.306], [-11.415, 3.73, 13.301], [-14.042, 1.905, 13.463], [-14.038, -1.922, 13.475], [-8.714, 1.88, 13.53], [-8.687, -1.91, 13.553], [-2.238, 1.913, 13.997], [-2.24, 5.599, 13.999], [-0.472, -0.01, 14.691], [-0.44, 3.755, 14.709], [-4.14, -0.009, 14.694], [-4.145, 3.752, 14.777], [-6.775, 3.743, 15.031], [-6.776, -0.004, 15.07], [-9.497, -0.014, 15.287], [-9.497, 3.748, 15.293], [-13.268, -0.01, 15.448], [-13.276, 3.751, 15.448], [-11.439, 1.868, 16.012], [-11.439, -1.897, 16.019], [-4.792, 1.859, 16.618], [-4.792, 5.646, 16.612], [-2.284, -0.006, 16.691], [-2.272, 3.758, 16.706], [-14.963, 1.875, 16.724], [-14.961, -1.895, 16.722], [-8.342, 1.868, 17.139], [-8.338, -1.891, 17.137], [-6.521, 3.752, 17.817], [-6.525, -0.011, 17.831], [-10.291, 3.75, 17.834], [-10.288, -0.012, 17.834], [-12.938, 3.748, 18.241], [-12.934, -0.007, 18.241], [-0.384, -0.008, 18.645], [-0.376, 3.752, 18.652], [-4.153, -0.011, 18.71], [-4.155, 3.754, 18.708], [-2.337, 5.636, 19.354], [-2.338, 1.872, 19.355], [-10.903, 1.867, 19.759], [-10.906, -1.894, 19.754], [-8.398, -0.011, 19.829], [-8.396, 3.749, 19.824], [-5.884, 5.639, 19.896], [-5.885, 1.868, 19.899], [-14.449, 1.869, 20.419], [-14.45, -1.895, 20.424], [-12.634, 3.747, 21.025], [-12.632, -0.011, 21.027], [-1.188, -0.014, 21.151], [-1.188, 3.753, 21.148], [-3.833, -0.016, 21.523], [-3.837, 3.762, 21.522], [-6.486, -0.011, 21.807], [-6.485, 3.753, 21.802], [-10.268, -0.014, 21.837], [-10.267, 3.755, 21.82], [-8.441, -1.895, 22.475], [-8.45, 1.875, 22.478], [-1.799, 5.634, 23.106], [-1.793, 1.872, 23.096], [-14.5, -0.008, 23.094], [-14.502, -3.785, 23.091], [-11.995, -1.896, 23.09], [-11.97, 1.862, 23.098]]}}], "notes_on_the_results": {"notes": ["in cell 1 the two interfaces together are rich in the semiconductor's anions, as the search could choose among a face's endings and add atoms; a real contact with fewer to draw on could have another barrier", "at electron barriers under 0.16 eV the Fermi level is inside r²SCAN's own conduction band, whose electrons may hold the barrier up", "the search could add or remove atoms at the chemical potentials given, as if from a reservoir, and the interface energy includes what that gained; had the two crystals been their only source, with pure elements left over, the same cells would give 0.87 J/m², or less if those elements reacted in turn", "the calculated gap is 0.2 to 0.4 eV narrower than the measured one"]}, "run_times": ["structure search with the learned potential PET-MAD, 2 runs (193 to 198 atoms): 974 to 1,242 s each on 16 vCPUs (AMD EPYC).", "r²SCAN relaxation in our DFT code (198 atoms): 356 s on 60 vCPUs (AMD EPYC).", "r²SCAN single point in our DFT code (198 atoms): 1,499 s on 60 vCPUs (AMD EPYC)."]}